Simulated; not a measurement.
{"series": "Pt adatoms on Cu(111), under strain", "what_changes": "the biaxial strain", "about": "These values are gathered from the members' own records, and the series may have further members that aren't given here. A pair of members is compared in the methods that have both. The methods disagree on it if two put it in opposite orders, each by more than any stated margin, and it's otherwise too close to tell if one is within that margin. Signs are counted likewise. A percentage is null where the mean size is within the margin. Agreement between methods doesn't show that they're right.", "quantities": [{"quantity": "barrier for hopping, in the easiest direction, in eV", "methods_and_checks": [{"for": ["3% of biaxial compression", "1.5% of biaxial compression", "1.5% of biaxial tension", "3% of biaxial tension"], "about": "Plane-wave PAW in the DFT code. Sites and paths were searched on a learned potential that was corrected to each member's first method, and were converged in every semilocal one, while any hybrid's values are single points. A barrier for hopping is the highest saddle on the lowest route that was found from the adatom's lowest site to a copy of it, less that site's energy. On flat faces, mostly of metals, r²SCAN+rVV10's barriers have a median error of 26% against 87 measurements, which misses our mark of 20%. No strained, capped, alloyed or partly covered metal was among them."}, {"for": ["no strain"], "about": "Plane-wave PAW in the DFT code. Sites and paths were searched on a learned potential that was corrected to each member's first method, and were converged in every semilocal one, while any hybrid's values are single points. A barrier for hopping is the highest saddle on the lowest route that was found from the adatom's lowest site to a copy of it, less that site's energy. On flat faces, mostly of metals, r²SCAN+rVV10's barriers have a median error of 26% against 87 measurements, which misses our mark of 20%."}], "members": [{"member": "3% of biaxial compression", "r²SCAN+rVV10": 0.053, "PBEsol": 0.052, "RPBE": 0.039}, {"member": "1.5% of biaxial compression", "r²SCAN+rVV10": 0.042, "PBEsol": 0.042, "RPBE": 0.034}, {"member": "no strain", "r²SCAN+rVV10": 0.051, "PBEsol": 0.05, "RPBE": 0.041}, {"member": "1.5% of biaxial tension", "r²SCAN+rVV10": 0.06, "PBEsol": 0.059, "RPBE": 0.048}, {"member": "3% of biaxial tension", "r²SCAN+rVV10": 0.068, "PBEsol": 0.066, "RPBE": 0.053}], "agreement": {"margin": 0.02, "all methods": {"on_each_member's_sign": {"agree": 5, "disagree": 0}, "on_each_pair's_order": {"agree": 0, "disagree": 0, "too_close_to_tell": 10}}, "PBEsol against r²SCAN+rVV10": {"on_each_member's_sign": {"agree": 5, "disagree": 0}, "on_each_pair's_order": {"agree": 1, "disagree": 0, "too_close_to_tell": 9}, "mean_difference": -0.001, "mean_absolute_difference_as_percent_of_the_mean_size": 1.8, "mean_absolute_difference_in_changes_between_members_as_percent_of_their_mean_size": null}, "RPBE against r²SCAN+rVV10": {"on_each_member's_sign": {"agree": 5, "disagree": 0}, "on_each_pair's_order": {"agree": 0, "disagree": 0, "too_close_to_tell": 10}, "mean_difference": -0.0118, "mean_absolute_difference_as_percent_of_the_mean_size": 21.5, "mean_absolute_difference_in_changes_between_members_as_percent_of_their_mean_size": null}}}, {"quantity": "adsorption energy, in eV", "methods_and_checks": ["Plane-wave PAW in the DFT code. Sites and paths were searched on a learned potential that was corrected to each member's first method, and were converged in every semilocal one, while any hybrid's values are single points. An adsorption energy is from the clean slab and the free atom, and is negative where the atom binds. Against 26 measured adsorption energies of metal atoms, nearly all on metals, r²SCAN+rVV10's median error is 26% (0.53 eV; always guessing the measured median gives 15%), and it binds too strongly in 21. That misses our mark of 10%."], "members": [{"member": "3% of biaxial compression", "r²SCAN+rVV10": -4.749, "PBEsol": -4.927, "RPBE": -3.782}, {"member": "1.5% of biaxial compression", "r²SCAN+rVV10": -4.718, "PBEsol": -4.9, "RPBE": -3.789}, {"member": "no strain", "r²SCAN+rVV10": -4.732, "PBEsol": -4.919, "RPBE": -3.832}, {"member": "1.5% of biaxial tension", "r²SCAN+rVV10": -4.757, "PBEsol": -4.947, "RPBE": -3.841}, {"member": "3% of biaxial tension", "r²SCAN+rVV10": -4.777, "PBEsol": -4.965, "RPBE": -3.857}], "agreement": {"margin": 0.02, "all methods": {"on_each_member's_sign": {"agree": 5, "disagree": 0}, "on_each_pair's_order": {"agree": 4, "disagree": 0, "too_close_to_tell": 6}}, "PBEsol against r²SCAN+rVV10": {"on_each_member's_sign": {"agree": 5, "disagree": 0}, "on_each_pair's_order": {"agree": 6, "disagree": 0, "too_close_to_tell": 4}, "mean_difference": -0.185, "mean_absolute_difference_as_percent_of_the_mean_size": 3.9, "mean_absolute_difference_in_changes_between_members_as_percent_of_their_mean_size": 21.0}, "RPBE against r²SCAN+rVV10": {"on_each_member's_sign": {"agree": 5, "disagree": 0}, "on_each_pair's_order": {"agree": 4, "disagree": 0, "too_close_to_tell": 6}, "mean_difference": 0.926, "mean_absolute_difference_as_percent_of_the_mean_size": 19.5, "mean_absolute_difference_in_changes_between_members_as_percent_of_their_mean_size": 102.8}}}]}